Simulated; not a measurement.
{"molecule": "SbMe2(OSiMe3)", "what": "The cross section and rate for the ionisation of dimethyl(trimethylsiloxo)antimony by electrons, with its polarisability, in the gas", "formula": "C5H15OSbSi", "ligands": {"Me": "methyl", "OSiMe3": "trimethylsiloxo"}, "about": "Each species is calculated as one molecule in vacuum, in its lowest form found. Molecules are chosen to fill series, and some have never been made.", "series": ["The ions of MMe2(OSiMe3), in the gas", "The ions of Sb(OSiMe3)X2, in the gas", "The ions of SbMe2X, in the gas"], "method": {"structure": "The lowest form found of the neutral, a singlet, from starts that the learned potential OrbMol-v2 proposed. It was relaxed in ωB97X-D3(BJ), in PySCF.", "cross_section": "The binary-encounter-Bethe (BEB) model of Kim and Rudd (Phys. Rev. A 50, 3954), a formula with no fitted constant, on the binding and kinetic energies of Hartree–Fock orbitals from PySCF 2.15.1. Those are in def2-TZVP. The level with the largest share (92%) of the orbital that ωB97X-D3(BJ)'s ion lacks is moved to ωB97M-V's vertical ionisation energy, as is any that lies above that, and the others keep Hartree–Fock's energies, which are often too deep. The rates depend strongly on those levels, so they're rougher than the peak. It's the total over all the ions that a collision gives, but leaves out excitation followed by autoionisation. Orbitals of like energies are listed together. Atoms beyond Ne have that basis uncontracted, and SBKJC core potentials, after Huo and Kim (Chem. Phys. Lett. 319, 576). Ionisation from those cores is left out.", "on_G₀W₀'s_levels": "The same sum, on ωB97X-D3(BJ)'s orbitals in that basis, with their binding energies from PySCF's G₀W₀ (density-fitted, by analytic continuation), and with no level moved. Each estimates a band of the photoelectron spectrum, without spin–orbit coupling, though beyond about 20 eV a real band often breaks up into satellites. Levels that DFT puts deeper than 40 eV only keep DFT's energies, and are marked so. A level's make-up is Löwdin's, in the free atoms' orbitals.", "dipole_and_polarisability": "ωB97M-V without its VV10 term, in PySCF, with all electrons in x2c-TZVPPall and diffuse functions. The polarisability is the electronic part alone, from the dipole in small static fields."}, "checks_against_measurements": ["On 13 measured peak cross sections of main-group molecules (etchants, CO2 and halides of Si, Ga, Ge and Sn), BEB on Hartree–Fock's levels is off by a mean of 1.54 Å² (20.6%), and it misses the limits that were set beforehand (20% in values, 50% in their differences, and 85% of those with the right sign). Its mean signed error is -9.8%, and its largest is 3.71 Å². Its differences between related molecules are 38% off, and 10 of the 11 that are clearly not zero have the right sign. On those 13, BEB on G₀W₀'s levels is off by 22.7%, and misses the limits too. On 7 more (alcohols, oxides of nitrogen and C2H2), which are too few to judge, the two are off by 12.5% and 20.6%, or 16.1% and 19.5% with a rough value for SiMe4.", "The rates, and the cross sections away from the peak, aren't checked.", "On 240 measured photoelectron bands up to 20 eV, of 50 small closed-shell molecules with no metal (matched in order), G₀W₀ is off by a mean of 0.24 eV (1.6%) and at most 1.0 eV, which passes the limit of 3% that was set beforehand. On 58 measured first bands of closed shells, many with heavy atoms, G₀W₀ is off by a mean of 0.15 eV (1.3%) and at most 0.5 eV, which passes the limit of 3% that was set beforehand. Radicals' aren't checked.", "On 16 measured polarisabilities (of hydrides, halides, three metallocenes and OsO4), ωB97M-V is off by a mean of 0.31 Å³ (3.6%), which passes the limit of 6% that was set beforehand, as do its trends. It had no case like this one, so this counts as unchecked."], "vertical_ionisation_energy_eV": {"ωB97M-V": 8.51, "PBE0-D3(BJ)": 8.31, "r²SCAN-D4": 8.17, "B2GP-PLYP-D3(BJ)": 8.46, "CCSD(T)": 8.55}, "Hartree–Fock_orbitals_[binding_eV,kinetic_eV,electrons]": [[9.0, 21.3, 2, "moved to the ionisation energy"], [10.9, 35.4, 2], [11.3, 31.7, 2], [11.5, 27.8, 2], [13.6, 40.2, 6], [14.2, 26.6, 2], [14.6, 27.4, 4], [15.0, 25.4, 6], [15.4, 25.8, 6], [15.7, 23.9, 2], [16.9, 28.2, 2], [19.2, 28.9, 2], [25.0, 33.0, 6], [26.0, 29.6, 4], [34.8, 69.8, 2], [304.8, 435.9, 10], [558.4, 794.4, 2]], "BEB_cross_section_Å²": {"10 eV": 0.372, "12 eV": 1.09, "15 eV": 2.91, "20 eV": 8.31, "30 eV": 15.9, "50 eV": 22.0, "70 eV": 23.1, "100 eV": 22.3, "200 eV": 17.4, "500 eV": 10.1, "1000 eV": 6.08}, "its_peak": {"eV": 72, "Å²": 23.1}, "BEB_rate_coefficient_for_Maxwellian_electrons_m³_per_s": {"kT = 2 eV": {"value": 6.3e-16, "with_the_methods'_highest_and_lowest_ionisation_energies": [6.2e-16, 7.4e-16]}, "kT = 3 eV": {"value": 4.7e-15, "with_the_methods'_highest_and_lowest_ionisation_energies": [4.7e-15, 5.1e-15]}, "kT = 5 eV": {"value": 3e-14, "with_the_methods'_highest_and_lowest_ionisation_energies": [3e-14, 3.2e-14]}, "kT = 10 eV": {"value": 1.6e-13, "with_the_methods'_highest_and_lowest_ionisation_energies": [1.6e-13, 1.6e-13]}}, "on_G₀W₀'s_levels": {"G₀W₀_levels_[binding_eV,kinetic_eV,electrons,make-up]": [[8.7, 25.8, 2, "43% Sb 5p"], [10.0, 41.9, 2, "49% C 2p, 33% O 2p"], [10.5, 32.6, 2, "62% C 2p"], [10.8, 27.8, 2, "66% C 2p"], [12.2, 42.1, 4, "48% O 2p, 27% C 2p"], [12.5, 38.8, 2, "35% C 2p, 35% O 2p"], [13.4, 27.2, 2, "58% C 2p, 40% H 1s"], [13.8, 27.1, 6, "58% C 2p, 36% H 1s"], [14.2, 25.1, 6, "58% C 2p, 34% H 1s"], [14.5, 25.0, 6, "55% C 2p, 30% H 1s"], [15.4, 27.3, 2, "41% C 2p"], [17.4, 26.9, 2, "31% Sb 5s, 28% O 2p"], [22.0, 33.8, 6, "52% C 2s, 38% H 1s"], [22.7, 30.0, 4, "48% C 2s, 33% H 1s"], [29.0, 69.2, 2, "74% O 2s"], [278.9, 435.5, 10, "99% C 1s", "DFT's"], [522.0, 793.9, 2, "100% O 1s", "DFT's"]], "BEB_cross_section_Å²": {"10 eV": 0.27, "12 eV": 1.24, "15 eV": 3.95, "20 eV": 10.2, "30 eV": 18.7, "50 eV": 25.0, "70 eV": 26.0, "100 eV": 24.9, "200 eV": 19.3, "500 eV": 11.1, "1000 eV": 6.66}, "its_peak": {"eV": 69, "Å²": 26.0}, "BEB_rate_coefficient_for_Maxwellian_electrons_m³_per_s": {"kT = 2 eV": 7.3e-16, "kT = 3 eV": 5.7e-15, "kT = 5 eV": 3.7e-14, "kT = 10 eV": 1.9e-13}, "agreement": "Its first level, at 8.73 eV, is 3% above ωB97M-V's vertical ionisation energy without its spin–orbit shift. Its peak is 13% above that on Hartree–Fock's levels, and its rate at kT = 3 eV is 21% above theirs."}, "in_ωB97M-V": {"dipole_moment_D": 1.14, "mean_polarisability_Å³": 19.9}, "atoms_in_ωB97X-D3(BJ)_Å": "Sb 0.000 0.000 0.000; C -1.717 -0.302 1.218; H -2.355 -1.088 0.786; H -2.282 0.640 1.271; H -1.418 -0.604 2.231; C -1.101 0.817 -1.633; H -1.732 1.637 -1.260; H -0.415 1.205 -2.399; H -1.738 0.043 -2.087; C 2.255 2.681 -1.177; Si 1.823 2.555 0.643; C 3.199 1.649 1.530; C 1.592 4.257 1.371; O 0.404 1.740 0.816; H 1.463 3.204 -1.737; H 3.197 3.235 -1.324; H 2.387 1.682 -1.628; H 3.336 0.636 1.118; H 2.976 1.550 2.604; H 4.157 2.184 1.429; H 2.517 4.852 1.290; H 0.789 4.801 0.850; H 1.322 4.192 2.437", "run_times": ["ωB97X-D3(BJ) relaxations of a neutral species, with its vibrations, and its single points in four functionals and with spin–orbit coupling, and its ions at that structure, its Hartree–Fock orbitals and its dipole in small fields, in PySCF (23 atoms): 1,333 s on 8 vCPUs (Intel Xeon).", "ωB97X-D3(BJ) single points of a neutral and its cation, with the neutral's Hartree–Fock orbitals and G0W0 levels, in PySCF (23 atoms): 218 s on 8 vCPUs (Intel Xeon)."]}